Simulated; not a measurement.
{"formula": "SnV3O9", "space_group": "Cc", "property": "surface energy and band edges", "of": {"face": "(1 1 0)", "terminations": ["V, with O at 0.22 Å and O at 0.44 Å beneath it as cut", "O, with O at 0.51 Å and O at 0.63 Å beneath it as cut"]}, "method": {"name": "r²SCAN+U (U = 1 eV on V) on a slab", "program": "dft"}, "notes": ["The cut breaks 4.3 V–O (1.70 to 1.81 Å) and 2.9 Sn–O (2.04 Å) bonds per nm², for the two new faces together.", "The slab's two sides differ, so its energy and stress are their means, and any pair of numbers is in the order of the terminations.", "In the slab's middle, the orbitals that have a U started from the crystal's own filling. Near its faces they went on from a thinner slab's, which had started from that too. The free atoms were slightly shaken. The outer ions' other fillings weren't searched, and one may lie lower.", "The slab is bare and stoichiometric. A learned potential (PET-OMat) chose its cut and starting positions, from which r²SCAN+U relaxed it, with its middle held.", "The values leave out spin–orbit coupling.", "The remaining notes are on the crystal's structure and ground state.", "r²SCAN+U can choose the wrong magnetic order, or give one to a crystal that really has none.", "A U can give moments to a compound with one d electron that really has none, as it does the metal SrVO₃, and VO₂, whose ions really pair."], "caution": "Some of these results are doubtful; see the notes after them.", "values": {"mean_surface_energy_J_per_m2": null, "ionisation_energy_eV": null, "electron_affinity_eV": null}, "structure": {"cell": {"a": 14.309, "b": 7.105, "c": 10.277, "beta": 126.4}, "sites": [["Sn", "4a", 0, 0.2454, 0], ["V", "4a", 0.127, 0.4051, 0.8166], ["V", "4a", 0.2528, 0.0352, 0.7539], ["V", "4a", 0.3676, 0.3997, 0.6778], ["O", "4a", 0.0189, 0.3616, 0.8359], ["O", "4a", 0.0951, 0.4582, 0.1597], ["O", "4a", 0.1479, 0.0941, 0.0941], ["O", "4a", 0.1921, 0.1821, 0.8156], ["O", "4a", 0.25, 0.4954, 0.504], ["O", "4a", 0.3235, 0.1726, 0.6962], ["O", "4a", 0.35, 0.1086, 0.4078], ["O", "4a", 0.4051, 0.4693, 0.3385], ["O", "4a", 0.4786, 0.3739, 0.6631]], "relaxed_in": "r²SCAN+U (U = 1 eV on V)", "starting_structure": "a calculated one from the Alexandria database", "slab": {"atoms": 78, "thickness_A": 18.1, "surface_cell": {"a": 7.99, "b": 9.06, "gamma": 106.2}}}, "ground_state": {"method": "r²SCAN+U", "program": "dft", "energy_above_hull_meV_per_atom": 38, "magnetic_order": "ferromagnetic", "kind_of_order_is_decided_in_this_method": false}, "notes_on_the_results": {"notes": ["Those differ slightly, which adds to the error of any difference between the runs, and can by itself fail a check.", "The slab, or the cell that it's set against, may not have kept the crystal's state of spins and orbitals. So its figures are unreliable, and none is given as a value.", "The remaining notes are on the crystal's structure and ground state.", "The magnetic order is undecided, since the lowest states are too close to rank with confidence."], "on_the_method": {"known_error": "None applies, since it gives no value."}}, "run_times": {"this_property": ["The learned potential PET-OMat, first guess at the structure, which DFT may not use (26 atoms): 10 s on 4 vCPUs (Intel Xeon).", "The learned potential PET-OMat, screening and relaxations of candidate slabs, 5 runs: from 1.7 min (at most 96 atoms, 1 face) to 9.8 min (at most 96 atoms, 12 faces) on 16 vCPUs, summing to 20 min.", "r²SCAN+U single point, 21 runs (spin-polarised): from 33 s (26 atoms, 80 k-points) to 23 min (78 atoms, 42 k-points, cell with vacuum) on 16 vCPUs (AMD EPYC), summing to 2.0 h.", "r²SCAN+U single point (78 atoms, 16 k-points, spin-polarised, cell with vacuum): 47 min on 16 vCPUs (AMD EPYC).", "r²SCAN+U single point (78 atoms, 56 k-points, spin-polarised, cell with vacuum): 42 min on 32 vCPUs (Intel Xeon).", "r²SCAN+U relaxation in a fixed cell, 13 runs (spin-polarised): from 1.9 min (26 atoms, 80 k-points, 9 steps) to 20 min (78 atoms, 30 k-points, cell with vacuum, 9 steps) on 16 vCPUs (AMD EPYC), summing to 76 min.", "HSE06 single point with band energies (26 atoms, 18 k-points, bands at 2 k-points, spin-polarised): 1.9 min on 16 vCPUs (AMD EPYC).", "r²SCAN+U single point with band energies (26 atoms, 18 k-points, bands at 1 k-point, spin-polarised): 31 s on 4 vCPUs (AMD EPYC).", "r²SCAN+U single point with band energies, 2 runs (spin-polarised): 18 s (26 atoms, 48 k-points, bands at 1 k-point) and 4.6 min (78 atoms, 16 k-points, bands at 17 k-points, cell with vacuum) on 16 vCPUs (AMD EPYC).", "HSE06 single point (52 atoms, 9 k-points, spin-polarised, cell with vacuum): 2.0 h on 16 vCPUs (AMD EPYC).", "Together these used 127 vCPU-hours.", "These runs were for 5 cuts of its faces together."]}}